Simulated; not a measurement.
{"material": "amorphous SiO₂/largely crystalline HfO₂ with an oxide layer of 50% W and 50% Zr", "family": "dipole layers between amorphous silica and largely crystalline hafnia", "design": {"dopant": "W", "codopant": "Zr", "share": 50}, "added_cations_1e14_per_cm2": {"W": 3.63, "Zr": 3.63}, "method": "Learned potentials made this structure. NEP89 quenched the two films, and PET-MAD relaxed them, and then, with every mass set to 25 u, melted the middle of the stack at 5000 K, held it at 3200 K for 4.5 ps, cooled it to 1400 K in 9 ps and then to 100 K, and relaxed it. r²SCAN at 500 eV (PAW, Γ point, dipole correction) then relaxed it for up to 12 steps, towards 0.12 eV/Å. Atoms tagged 0 stayed where the potentials put them, and those tagged 2 moved as one body. The undoped stacks' and crystalline oxides' values were calculated beforehand in the DFT code, with the same PAW files. A threshold shift is the vacuum step of a blank, which is the same stack with a layer of HfO₂, less this stack's.", "check_against_measurements": "This method missed its check: for six elements, differences between mean shifts were 0.32 V off, where 0.25 was allowed and predicting no change gives 0.44. That supports a large change's direction, and not its size. The other quantities are unchecked. No measured shift was compared for W. No measured shift was compared for Zr.", "limits": "There is no silicon channel, gate metal or fixed charge, and the layer was put at the interface by hand. The potentials have no explicit long-range electrostatics. PET-MAD's energies favour large dipoles more than r²SCAN's do, so it probably exaggerates differences between layers. The slab's free faces can set its gap. The melt's height is fixed by an assumed volume for each oxide, which the added thickness mostly repeats.", "note": "This is one small glass. Its step scatters from glass to glass by 0.6 to 1.2 V, depending on the layer, so only the mean of many is a prediction. A state's shares are as the DFT code divides it among the atoms, and another division would give other shares.", "zero_of_the_shifts": "The blank only adds HfO₂ to HfO₂, which should shift nothing, yet its vacuum step lies 0.26 ± 0.05 V from that of the stack with no layer, for an unknown cause. So the zero of these shifts is unsure by about that much, and those from the blank were mostly more negative than the measured ones. This layer's mean shift is negative from the blank and positive from the stack with no layer, so the calculation doesn't show which way it moves a threshold.", "threshold_shift_of_all_cells_V": {"mean": -0.053, "standard_error": 0.065, "cells": 128, "mean_from_the_stack_with_no_layer": 0.211}, "r2SCAN": {"vacuum_step_hafnia_less_silica_eV": -1.506, "slab_gap_eV": 2.877, "highest_filled_state_shares": {"Si": 0.0, "O": 0.95, "Hf": 0.03, "Zr": 0.02, "W": 0.0}, "lowest_empty_state_shares": {"Si": 0.01, "O": 0.37, "Hf": 0.04, "Zr": 0.01, "W": 0.57}, "threshold_shift_V": -0.289, "largest_force_left_eV_per_angstrom": 0.34, "dopants": {"W": {"effective_coordination_number": 4.35, "oxygen_bond_angstrom": 1.83, "share_of_its_oxygens_on_Si": 0.22, "share_of_its_oxygens_on_Hf": 0.39}, "Zr": {"effective_coordination_number": 5.27, "oxygen_bond_angstrom": 2.058, "share_of_its_oxygens_on_Si": 0.42, "share_of_its_oxygens_on_Hf": 0.42}}, "Si_O_Si_bridges": 41, "oxygens_on_one_Si": 14, "O_O_bonds": 0}, "structure_from_the_learned_potentials": {"cell_angstrom": [10.5, 10.5, 30.0], "elements": "Si O O Si O O Si O O O O O O O O O O O Si Si O Si O O O O Si Si O O Si O O Si Si O Si O Si Si O O O O Si Si O O O O O O O Si Si O O O Si Si Si O O Si O O O Si O O O Si O O O O Hf O O O O Hf O O O O Hf O O O O O O Hf O Hf O O Hf O O O O Hf Hf Hf Hf Hf O Hf Hf Hf Hf O Hf Hf Hf O Hf O O O O Hf O Hf O O O O O O O O O O Hf O O Hf O Hf O O O O O Zr W O O Zr O O O Zr O O Zr W O O O O O O O O O O W W", "tags": "0010011010001101100100001001101110110010011110000110110111001001011101011112112111121122221212222122122211212111212211221112211122121222112221121111111111111111111111111111", "positions_angstrom": [[9.808, 4.388, 6.132], [6.827, 3.411, 7.926], [8.13, 8.231, 19.047], [0.954, 9.727, 6.58], [6.502, 7.398, 5.584], [4.928, 6.799, 9.999], [2.954, 4.483, 9.314], [2.878, 5.903, 8.488], [8.572, 7.457, 9.94], [0.759, 0.532, 5.594], [5.803, 4.938, 6.136], [9.678, 7.114, 7.588], [5.19, 5.932, 12.539], [3.094, 0.42, 11.974], [9.866, 4.404, 7.747], [3.098, 8.392, 9.36], [4.022, 0.099, 15.169], [4.779, 7.23, 7.421], [6.358, 0.833, 6.568], [9.945, 10.223, 14.917], [8.28, 4.0, 5.738], [10.03, 7.358, 6.024], [0.396, 3.266, 5.64], [7.738, 0.859, 7.466], [6.051, 4.544, 10.433], [0.888, 8.255, 5.898], [6.811, 3.658, 6.33], [9.948, 6.863, 10.594], [1.245, 10.054, 10.248], [4.859, 0.7, 7.284], [10.347, 4.1, 9.246], [2.044, 8.318, 11.978], [4.66, 8.474, 13.093], [3.263, 0.778, 7.718], [5.909, 3.412, 9.279], [3.436, 4.823, 10.841], [3.914, 7.117, 8.764], [10.159, 9.804, 7.602], [8.323, 1.894, 10.395], [6.037, 6.415, 6.779], [4.265, 3.652, 8.745], [10.37, 3.185, 13.534], [6.73, 2.17, 10.088], [1.474, 3.798, 9.265], [4.904, 5.542, 11.022], [0.844, 1.93, 6.445], [7.196, 6.24, 7.938], [6.655, 10.052, 5.587], [10.175, 5.834, 5.458], [10.494, 0.6, 13.64], [10.073, 5.306, 10.28], [2.39, 1.992, 7.008], [0.707, 7.541, 9.862], [2.137, 0.823, 10.725], [7.415, 8.677, 5.981], [2.014, 8.244, 14.476], [9.294, 3.033, 9.816], [3.037, 1.108, 9.356], [9.21, 0.554, 8.114], [8.287, 7.394, 8.356], [10.316, 1.821, 12.573], [6.299, 2.237, 5.723], [8.869, 8.301, 5.337], [1.827, 8.557, 10.364], [10.222, 1.77, 7.644], [8.148, 6.872, 16.404], [8.799, 1.754, 11.958], [5.361, 7.106, 13.651], [7.6, 8.695, 7.623], [8.866, 0.517, 9.687], [2.43, 9.941, 7.248], [7.154, 6.335, 17.538], [6.255, 2.668, 20.709], [9.835, 1.943, 17.398], [10.05, 7.124, 12.195], [6.217, 8.945, 24.652], [6.134, 4.213, 19.248], [9.725, 7.955, 20.994], [2.719, 8.947, 24.654], [6.146, 9.88, 16.905], [5.811, 1.946, 16.493], [9.725, 9.31, 19.51], [5.012, 0.582, 18.742], [4.464, 6.542, 22.65], [2.69, 2.713, 20.706], [4.459, 3.115, 19.001], [4.462, 2.544, 24.226], [9.715, 6.506, 24.611], [0.966, 9.266, 22.841], [2.715, 3.693, 24.663], [3.138, 8.057, 17.489], [6.213, 1.251, 24.597], [6.026, 7.45, 17.916], [2.716, 10.382, 23.12], [0.958, 1.296, 22.641], [6.218, 10.382, 23.124], [4.461, 1.291, 22.64], [8.566, 0.137, 15.642], [9.717, 10.386, 23.127], [9.717, 8.949, 24.658], [9.617, 5.402, 21.027], [4.466, 9.264, 22.835], [7.966, 1.295, 22.644], [4.467, 7.798, 24.23], [1.079, 1.521, 20.524], [7.943, 1.569, 20.498], [0.963, 2.544, 24.231], [2.765, 4.324, 19.174], [6.21, 3.693, 24.654], [2.475, 9.141, 19.02], [8.034, 6.747, 20.594], [9.825, 3.828, 18.623], [7.968, 7.798, 24.231], [6.366, 5.324, 20.947], [6.214, 5.133, 23.13], [2.714, 5.133, 23.136], [4.386, 7.049, 20.658], [4.447, 5.708, 19.18], [0.966, 7.8, 24.236], [9.714, 1.254, 24.601], [8.029, 5.597, 18.791], [2.738, 0.182, 20.807], [6.305, 7.869, 20.798], [9.716, 5.136, 23.137], [7.969, 6.544, 22.649], [0.825, 6.626, 20.533], [9.676, 0.193, 21.013], [6.336, 0.127, 20.931], [7.966, 4.018, 22.844], [7.97, 9.267, 22.838], [2.645, 5.42, 20.974], [2.716, 6.505, 24.607], [9.845, 8.706, 14.414], [2.712, 1.251, 24.592], [0.965, 4.02, 22.849], [6.219, 6.502, 24.601], [7.872, 1.384, 17.017], [8.049, 0.293, 18.819], [4.461, 4.015, 22.838], [7.964, 2.547, 24.231], [9.713, 3.695, 24.663], [4.458, 1.599, 20.475], [1.698, 2.407, 15.86], [0.962, 6.547, 22.653], [0.007, 6.048, 14.518], [9.866, 4.431, 16.56], [0.568, 10.426, 16.105], [4.205, 6.436, 17.012], [1.212, 1.381, 17.118], [8.26, 2.724, 15.37], [0.787, 5.153, 19.085], [8.597, 7.136, 14.541], [7.757, 2.937, 18.602], [0.827, 0.144, 18.952], [2.886, 0.516, 17.511], [3.201, 9.603, 13.472], [6.919, 7.534, 13.7], [9.772, 2.636, 20.289], [6.303, 9.271, 19.217], [9.362, 4.001, 14.886], [6.152, 5.069, 17.247], [2.488, 7.888, 20.67], [4.764, 6.689, 15.077], [0.7, 8.057, 18.935], [1.313, 2.71, 18.583], [2.948, 4.969, 17.281], [0.996, 1.827, 11.432], [8.177, 5.076, 14.146], [2.209, 5.809, 13.073], [4.408, 8.795, 19.592], [1.124, 7.043, 13.423], [4.795, 0.521, 16.789]]}, "structure_after_r2SCAN": {"cell_angstrom": [10.5, 10.5, 30.0], "elements": "Si O O Si O O Si O O O O O O O O O O O Si Si O Si O O O O Si Si O O Si O O Si Si O Si O Si Si O O O O Si Si O O O O O O O Si Si O O O Si Si Si O O Si O O O Si O O O Si O O O O Hf O O O O Hf O O O O Hf O O O O O O Hf O Hf O O Hf O O O O Hf Hf Hf Hf Hf O Hf Hf Hf Hf O Hf Hf Hf O Hf O O O O Hf O Hf O O O O O O O O O O Hf O O Hf O Hf O O O O O Zr W O O Zr O O O Zr O O Zr W O O O O O O O O O O W W", "tags": "0010011010001101100100001001101110110010011110000110110111001001011101011112112111121122221212222122122211212111212211221112211122121222112221121111111111111111111111111111", "positions_angstrom": [[9.808, 4.388, 6.132], [6.827, 3.411, 7.926], [8.419, 8.271, 18.653], [0.954, 9.727, 6.58], [6.502, 7.398, 5.584], [4.94, 6.811, 9.978], [2.961, 4.482, 9.305], [2.878, 5.903, 8.488], [8.585, 7.436, 9.94], [0.759, 0.532, 5.594], [5.803, 4.938, 6.136], [9.678, 7.114, 7.588], [5.337, 5.938, 12.448], [3.107, 0.461, 11.888], [9.866, 4.404, 7.747], [3.104, 8.404, 9.33], [4.272, 0.171, 14.831], [4.779, 7.23, 7.421], [6.358, 0.833, 6.568], [10.247, 10.206, 14.69], [8.28, 4.0, 5.738], [10.03, 7.358, 6.024], [0.396, 3.266, 5.64], [7.738, 0.859, 7.466], [6.092, 4.546, 10.374], [0.888, 8.255, 5.898], [6.811, 3.658, 6.33], [9.977, 6.847, 10.563], [1.252, 10.082, 10.183], [4.859, 0.7, 7.284], [10.363, 4.087, 9.23], [2.063, 8.338, 11.903], [4.815, 8.538, 12.746], [3.263, 0.778, 7.718], [5.91, 3.39, 9.266], [3.476, 4.825, 10.819], [3.914, 7.117, 8.764], [10.159, 9.804, 7.602], [8.329, 1.907, 10.389], [6.037, 6.415, 6.779], [4.265, 3.652, 8.745], [10.614, 3.286, 13.343], [6.728, 2.157, 10.088], [1.49, 3.791, 9.231], [4.951, 5.532, 10.966], [0.844, 1.93, 6.445], [7.196, 6.24, 7.938], [6.655, 10.052, 5.587], [10.175, 5.834, 5.458], [10.675, 0.647, 13.426], [10.126, 5.294, 10.266], [2.39, 1.992, 7.008], [0.7, 7.563, 9.809], [2.151, 0.852, 10.65], [7.415, 8.677, 5.981], [2.36, 8.156, 14.399], [9.276, 3.046, 9.774], [3.087, 1.118, 9.326], [9.21, 0.554, 8.114], [8.287, 7.394, 8.356], [10.422, 1.907, 12.445], [6.299, 2.237, 5.723], [8.869, 8.301, 5.337], [1.816, 8.584, 10.295], [10.222, 1.77, 7.644], [8.373, 6.979, 15.993], [8.866, 1.825, 11.934], [5.609, 7.251, 13.351], [7.6, 8.695, 7.623], [8.87, 0.524, 9.688], [2.43, 9.941, 7.248], [7.446, 6.341, 17.121], [6.534, 2.677, 20.321], [10.183, 1.902, 16.964], [10.139, 7.072, 12.163], [6.528, 8.918, 24.213], [6.392, 4.191, 18.834], [10.026, 7.925, 20.568], [3.03, 8.92, 24.215], [6.235, 9.692, 16.528], [6.185, 1.868, 16.134], [10.024, 9.331, 19.094], [5.361, 0.615, 18.373], [4.774, 6.515, 22.21], [3.011, 2.729, 20.357], [4.749, 3.098, 18.582], [4.773, 2.517, 23.787], [10.026, 6.479, 24.172], [1.276, 9.24, 22.402], [3.026, 3.666, 24.224], [3.419, 8.037, 17.128], [6.524, 1.224, 24.158], [6.32, 7.383, 17.644], [3.027, 10.355, 22.681], [1.268, 1.269, 22.202], [6.528, 10.355, 22.685], [4.772, 1.264, 22.201], [8.846, 0.06, 15.4], [10.028, 10.359, 22.688], [10.028, 8.922, 24.219], [9.886, 5.317, 20.45], [4.777, 9.238, 22.396], [8.277, 1.268, 22.205], [4.778, 7.771, 23.791], [1.391, 1.549, 20.103], [8.229, 1.573, 20.082], [1.274, 2.517, 23.792], [3.065, 4.313, 18.745], [6.521, 3.666, 24.214], [2.778, 9.185, 18.599], [8.289, 6.812, 20.171], [9.986, 4.165, 18.555], [8.279, 7.771, 23.792], [6.669, 5.339, 20.504], [6.524, 5.106, 22.691], [3.025, 5.106, 22.697], [4.699, 7.054, 20.23], [4.737, 5.683, 18.772], [1.277, 7.773, 23.797], [10.024, 1.226, 24.162], [8.366, 5.656, 18.374], [3.057, 0.19, 20.376], [6.594, 7.903, 20.422], [10.026, 5.109, 22.698], [8.28, 6.517, 22.21], [1.184, 6.689, 20.104], [9.968, 0.185, 20.592], [6.663, 0.123, 20.522], [8.277, 3.991, 22.404], [8.28, 9.24, 22.399], [2.958, 5.434, 20.555], [3.027, 6.478, 24.168], [10.22, 8.689, 14.155], [3.022, 1.224, 24.152], [1.276, 3.992, 22.41], [6.53, 6.475, 24.162], [8.242, 1.477, 16.65], [8.337, 0.318, 18.406], [4.772, 3.988, 22.399], [8.274, 2.52, 23.792], [10.024, 3.668, 24.224], [4.746, 1.608, 20.082], [2.014, 2.435, 15.48], [1.272, 6.52, 22.214], [0.233, 6.046, 14.428], [10.013, 4.478, 16.413], [0.944, 10.404, 15.781], [4.499, 6.447, 16.666], [1.502, 1.451, 16.768], [8.53, 2.778, 15.025], [1.165, 5.252, 18.649], [8.816, 7.215, 14.106], [8.066, 2.978, 18.281], [1.119, 0.166, 18.565], [3.198, 0.518, 17.177], [3.37, 9.619, 13.317], [7.161, 7.678, 13.251], [10.086, 2.648, 19.918], [6.585, 9.296, 18.794], [9.618, 4.126, 14.693], [6.489, 5.045, 16.843], [2.805, 7.915, 20.271], [5.148, 6.918, 14.839], [1.009, 8.094, 18.531], [1.686, 2.706, 18.235], [3.268, 4.947, 16.859], [1.038, 1.909, 11.25], [8.407, 5.154, 13.902], [2.392, 5.813, 12.943], [4.707, 8.814, 19.191], [1.347, 7.068, 13.358], [5.077, 0.509, 16.447]]}, "run_times": ["melt and quench of 2 cells with the learned potential PET-MAD, 64 runs (172 atoms): 2,809 to 6,011 s each on 4 vCPUs (AMD EPYC, Intel Xeon).", "r²SCAN relaxation, 128 runs (172 atoms): 131 to 934 s each on 16 vCPUs (AMD EPYC, Intel Xeon).", "HSE06 single point, 4 runs (172 atoms): 763 to 1,164 s each on 16 vCPUs (Intel Xeon)."]}